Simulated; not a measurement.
{"formula": "SiSF2", "space_group": "Pnna", "property": "effective masses", "method": {"name": "r²SCAN+rVV10 without spin–orbit coupling or phonons, as the bare bands' conductivity masses, averaged over each edge's carriers at 300 K", "program": "The DFT code and BoltzTraP2 26.3.1", "known_error": "In our tests against HSE06 with spin–orbit coupling, r²SCAN's mean masses were 8% off for the electrons of 12 semiconductors and 13% off for the holes of nine, which were mostly too light."}, "notes": ["A carrier's mass is the harmonic mean over directions.", "The distance to the next band is the least at one k-point, among the states within 0.1 eV of the edge.", "Values are capped at 50 mₑ. A heavier mass is only rough, and the interpolation's noise can make it far too light.", "The remaining notes are on the crystal's structure and ground state.", "The gap of a halide in r²SCAN+rVV10 is typically 25 to 35% too narrow, by our tests."], "structure": {"cell": {"a": 5.576, "b": 4.637, "c": 11.342}, "sites": [["Si", "4c", 0.25, 0, 0.151], ["S", "4d", 0.0044, 0.25, 0.25], ["F", "8e", 0.0916, 0.7005, 0.4297]], "relaxed_in": "r²SCAN+rVV10", "starting_structure": "a calculated one from the Alexandria database"}, "values": {"electron_mass_mₑ": 1.7, "electron_masses_by_direction_mₑ": {"along b": 1.1, "along a": 1.2, "along c": "over 50"}, "electron_density_of_states_mass_mₑ": 3.6, "effective_density_of_conduction_states_at_300_K_per_cm3": 1.7e+20, "conduction_bottom_at": "Γ", "distance_to_the_next_conduction_band_eV": 0.0, "hole_mass_mₑ": 2.1, "hole_masses_by_direction_mₑ": {"along b": 1.3, "along a": 1.7, "along c": 16}, "hole_density_of_states_mass_mₑ": 2.6, "effective_density_of_valence_states_at_300_K_per_cm3": 1.1e+20, "valence_top_at": "Γ", "distance_to_the_next_valence_band_eV": 0.0}, "ground_state": {"method": "r²SCAN+rVV10", "program": "dft", "energy_above_hull_meV_per_atom": 44, "magnetic_order": "none"}, "notes_on_the_results": {"notes": ["Electrons, whose edge lies at Γ: 1.08 mₑ along b, 1.21 along a and 160 along c, with a harmonic mean of 1.70. Their density-of-states mass, with all bands and valleys, is 3.55 mₑ. At the edge's own wavevector, the next band lies 0.01 eV higher. Among the states within 0.1 eV of the edge, that vertical distance falls to zero."]}, "run_times": {"this_property": ["r²SCAN+rVV10 single point with band energies, 5 runs (16 atoms, 40 k-points): from 10 s (bands at 42 k-points) to 16 s (bands at 320 k-points) on 16 vCPUs (AMD EPYC), summing to 61 s.", "BoltzTraP2, band interpolation and Boltzmann transport (16 atoms, 6 bands, 416 irreducible k-points): 4 s on 4 vCPUs (AMD EPYC).", "Together these used 17 vCPU-minutes."]}}